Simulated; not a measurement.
{"formula": "Zr5Ru4In", "space_group": "P4/mmm", "property": "electric field gradients and quadrupole couplings", "method": {"name": "r²SCAN", "program": "dft", "known_error": "In our tests on 74 crystals, 83 quadrupole couplings of various elements lay typically 10% from the measured ones, and within 25% four times in five, though small ones can be far off."}, "notes": ["The gradients are for atoms at rest. Vzz is the tensor's principal value of largest size. A coupling is the size of eQVzz/h, for the isotope's tabulated quadrupole moment Q (Stone, IAEA, INDC(NDS)-0833, 2021). A site's number counts its element's sites in the structure's order.", "Spin–orbit coupling is left out, which can move the gradients at and beside In. In our tests it moved some heavy elements' by next to nothing, and Bi's in Bi₂Se₃ by over half."], "structure": {"cell": {"a": 3.241, "c": 17.431}, "sites": [["Zr", "1a", 0, 0, 0], ["Zr", "2g", 0, 0, 0.188], ["Zr", "2g", 0, 0, 0.3756], ["Ru", "2h", 0.5, 0.5, 0.0934], ["Ru", "2h", 0.5, 0.5, 0.2807], ["In", "1d", 0.5, 0.5, 0.5]], "relaxed_in": "r²SCAN", "starting_structure": "a calculated one from the Alexandria database"}, "values": {"sites": {"Zr1": {"Vzz_1e21_V_per_m2": -0.59, "asymmetry": 0.0, "isotope": "91Zr", "quadrupole_coupling_size_MHz": 2.49, "highest_NQR_line_MHz": 0.748}, "Zr2": {"Vzz_1e21_V_per_m2": -1.41, "asymmetry": 0.0, "isotope": "91Zr", "quadrupole_coupling_size_MHz": 6.0, "highest_NQR_line_MHz": 1.8}, "Zr3": {"Vzz_1e21_V_per_m2": 2.5, "asymmetry": 0.0, "isotope": "91Zr", "quadrupole_coupling_size_MHz": 10.6, "highest_NQR_line_MHz": 3.19}, "Ru1": {"Vzz_1e21_V_per_m2": 1.18, "asymmetry": 0.0, "isotope": "101Ru", "quadrupole_coupling_size_MHz": 13.1, "highest_NQR_line_MHz": 3.93}, "Ru2": {"Vzz_1e21_V_per_m2": 1.84, "asymmetry": 0.0, "isotope": "101Ru", "quadrupole_coupling_size_MHz": 20.4, "highest_NQR_line_MHz": 6.13}, "In": {"Vzz_1e21_V_per_m2": -4.69, "asymmetry": 0.0, "Vzz_axis": "along c", "isotope": "115In", "quadrupole_coupling_size_MHz": 87.6, "highest_NQR_line_MHz": 14.6}}}, "ground_state": {"method": "r²SCAN", "program": "dft", "energy_above_hull_meV_per_atom": 37, "magnetic_order": "none"}, "notes_on_the_results": {"notes": ["By Löwdin's projections, In's p orbital along the axis of Vzz holds 0.90 electrons, and the two across it 0.78 each on average. These counts move charge from anions to cations, so they compare only between sites with like neighbours, and to about 0.03 electron. In our tests an imbalance of under 0.2 electron followed the gradient poorly.", "At Zr1, Zr2, Zr3, Ru1 and Ru2, a coarser mesh of k-points may change the gradient by up to a quarter, or by 0.04 × 10²¹ V/m² where it is small."]}, "run_times": {"this_property": ["r²SCAN single point with electric field gradients (10 atoms, 2,166 k-points): 16 s on 16 vCPUs (AMD EPYC).", "r²SCAN single point with electric field gradients (10 atoms, 1,024 k-points): 40 s on 4 vCPUs (AMD EPYC).", "r²SCAN single point (10 atoms, 484 k-points): 18 s on 4 vCPUs (AMD EPYC).", "Together these used 8.1 vCPU-minutes."]}}